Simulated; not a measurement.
{"molecule": "Mo(NtBu)2Cl2", "what": "The cross section and rate for the ionisation of bis(tert-butylimido)dichloromolybdenum by electrons, with its polarisability, in the gas", "formula": "C8H18Cl2MoN2", "ligands": {"NtBu": "tert-butylimido"}, "about": "Each species is calculated as one molecule in vacuum, in its lowest form found. Molecules are chosen to fill series, and some have never been made.", "series": ["The ions of Mo(NtBu)2X2, in the gas", "The ions of Mo(NtBu)ₙCl2, in the gas", "The ions of Mo(NtBu)2Clₙ, in the gas"], "method": {"structure": "The lowest form found of the neutral, a singlet, from starts that the learned potential OrbMol-v2 proposed. It was relaxed in ωB97X-D3(BJ), in PySCF.", "cross_section": "The binary-encounter-Bethe (BEB) model of Kim and Rudd (Phys. Rev. A 50, 3954), a formula with no fitted constant, on the binding and kinetic energies of Hartree–Fock orbitals from PySCF 2.15.1. Those are in def2-TZVP. The level with the largest share (97%) of the orbital that ωB97X-D3(BJ)'s ion lacks is moved to ωB97M-V's vertical ionisation energy, as is any that lies above that, and the others keep Hartree–Fock's energies, which are often too deep. The rates depend strongly on those levels, so they're rougher than the peak. It's the total over all the ions that a collision gives, but leaves out excitation followed by autoionisation. Orbitals of like energies are listed together. Atoms beyond Ne have that basis uncontracted, and SBKJC core potentials, after Huo and Kim (Chem. Phys. Lett. 319, 576). Ionisation from those cores is left out.", "on_G₀W₀'s_levels": "The same sum, on ωB97X-D3(BJ)'s orbitals in that basis, with their binding energies from PySCF's G₀W₀ (density-fitted, by analytic continuation), and with no level moved. Each estimates a band of the photoelectron spectrum, without spin–orbit coupling, though beyond about 20 eV a real band often breaks up into satellites. Levels that DFT puts deeper than 40 eV only keep DFT's energies, and are marked so. A level's make-up is Löwdin's, in the free atoms' orbitals.", "dipole_and_polarisability": "ωB97M-V without its VV10 term, in PySCF, with all electrons in x2c-TZVPPall and diffuse functions. The polarisability is the electronic part alone, from the dipole in small static fields."}, "checks_against_measurements": ["On 1 measured peak cross section of a transition metal's compound, BEB on Hartree–Fock's levels is off by 0.30 Å² (2.0%), but that is too few to judge. BEB on G₀W₀'s levels is off by 9.7%.", "The rates, and the cross sections away from the peak, aren't checked.", "On 23 measured first photoelectron bands of transition metals' compounds (mostly closed shells), G₀W₀ is off by a mean of 0.25 eV (2.6%) and at most 0.7 eV, which passes the limit of 5% that was set beforehand. Their deeper levels aren't checked.", "On 16 measured polarisabilities (of hydrides, halides, three metallocenes and OsO4), ωB97M-V is off by a mean of 0.31 Å³ (3.6%), which passes the limit of 6% that was set beforehand, as do its trends. It had no case like this one, so this counts as unchecked."], "doubts": ["Some of these results are doubtful; see the notes after them."], "vertical_ionisation_energy_eV": {"ωB97M-V": 8.91, "PBE0-D3(BJ)": 8.63, "r²SCAN-D4": 8.45, "B2GP-PLYP-D3(BJ)": 9.38}, "Hartree–Fock_orbitals_[binding_eV,kinetic_eV,electrons]": [[10.3, 44.4, 2, "moved to the ionisation energy"], [10.5, 38.9, 2], [11.0, 36.1, 2], [11.8, 37.3, 2], [12.3, 24.4, 2], [12.6, 24.5, 2], [13.1, 28.0, 2], [13.2, 31.5, 2], [13.4, 33.4, 4], [14.1, 30.7, 8], [14.4, 28.7, 4], [14.6, 35.9, 4], [15.4, 27.6, 8], [16.9, 27.8, 6], [17.1, 27.5, 2], [17.8, 33.1, 4], [20.7, 43.4, 4], [25.8, 34.8, 8], [27.4, 47.8, 4], [28.7, 15.7, 4], [32.2, 44.1, 4], [54.0, 50.0, 6], [85.3, 33.1, 2], [306.0, 435.9, 16], [424.3, 602.0, 4]], "BEB_cross_section_Å²": {"10 eV": 0.154, "12 eV": 0.713, "15 eV": 3.2, "20 eV": 10.6, "30 eV": 21.7, "50 eV": 31.3, "70 eV": 33.6, "100 eV": 32.9, "200 eV": 26.3, "500 eV": 15.5, "1000 eV": 9.42}, "its_peak": {"eV": 77, "Å²": 33.7}, "BEB_rate_coefficient_for_Maxwellian_electrons_m³_per_s": {"kT = 2 eV": {"value": 5.5e-16, "with_the_methods'_highest_and_lowest_ionisation_energies": [5e-16, 6.2e-16]}, "kT = 3 eV": {"value": 5e-15, "with_the_methods'_highest_and_lowest_ionisation_energies": [4.8e-15, 5.3e-15]}, "kT = 5 eV": {"value": 3.7e-14, "with_the_methods'_highest_and_lowest_ionisation_energies": [3.6e-14, 3.8e-14]}, "kT = 10 eV": {"value": 2.1e-13, "with_the_methods'_highest_and_lowest_ionisation_energies": [2.1e-13, 2.2e-13]}}, "on_G₀W₀'s_levels": {"G₀W₀_levels_[binding_eV,kinetic_eV,electrons,make-up]": [[9.2, 46.1, 2, "62% N 2p"], [9.7, 39.5, 2, "44% N 2p, 34% Cl 3p"], [10.1, 36.1, 2, "58% Cl 3p, 23% N 2p"], [10.6, 37.6, 2, "36% Cl 3p, 31% N 2p"], [11.2, 25.3, 2, "86% Cl 3p"], [11.5, 25.0, 2, "82% Cl 3p"], [12.0, 30.5, 2, "41% Cl 3p, 33% C 2p"], [12.1, 31.8, 2, "43% C 2p, 30% Cl 3p"], [12.4, 34.2, 4, "59% C 2p, 24% H 1s"], [12.8, 32.9, 4, "35% C 2p, 21% H 1s"], [12.9, 29.9, 4, "44% Cl 3p"], [13.4, 29.8, 4, "49% C 2p, 35% H 1s"], [13.4, 36.8, 4, "42% C 2p, 26% H 1s"], [14.3, 28.4, 8, "54% C 2p, 31% H 1s"], [15.5, 28.7, 6, "64% C 2p, 23% H 1s"], [15.7, 28.3, 2, "61% C 2p, 24% H 1s"], [16.0, 33.8, 4, "50% C 2p"], [18.1, 44.6, 4, "24% C 2p, 20% C 2s"], [22.7, 35.6, 8, "47% C 2s, 32% H 1s"], [23.3, 48.6, 4, "31% N 2s, 26% C 2s"], [23.9, 15.8, 4, "90% Cl 3s"], [27.1, 44.1, 4, "44% C 2s, 26% N 2s"], [47.6, 49.8, 6, "96% Mo 4p", "DFT's"], [74.6, 33.1, 2, "94% Mo 4s", "DFT's"], [280.1, 435.5, 16, "99% C 1s", "DFT's"], [392.8, 601.3, 4, "100% N 1s", "DFT's"]], "BEB_cross_section_Å²": {"10 eV": 0.132, "12 eV": 1.17, "15 eV": 5.33, "20 eV": 14.3, "30 eV": 27.0, "50 eV": 37.0, "70 eV": 39.0, "100 eV": 37.9, "200 eV": 29.8, "500 eV": 17.4, "1000 eV": 10.5}, "its_peak": {"eV": 72, "Å²": 39.1}, "BEB_rate_coefficient_for_Maxwellian_electrons_m³_per_s": {"kT = 2 eV": 8.4e-16, "kT = 3 eV": 7.3e-15, "kT = 5 eV": 5e-14, "kT = 10 eV": 2.7e-13}, "agreement": "Its first level, at 9.20 eV, is 3% above ωB97M-V's vertical ionisation energy. Its peak is 16% above that on Hartree–Fock's levels, and its rate at kT = 3 eV is 46% above theirs."}, "in_ωB97M-V": {"dipole_moment_D": 4.76, "mean_polarisability_Å³": 28.4}, "atoms_in_ωB97X-D3(BJ)_Å": "Mo 0.000 0.000 0.000; C 3.741 -0.592 -1.399; C 3.023 0.482 -0.570; C 3.681 0.632 0.808; C 3.000 1.816 -1.325; N 1.663 0.026 -0.367; H 3.242 -0.724 -2.371; H 3.730 -1.556 -0.870; H 4.788 -0.299 -1.577; H 3.151 1.382 1.413; H 4.730 0.948 0.695; H 3.658 -0.326 1.349; H 2.465 1.707 -2.281; H 4.027 2.152 -1.535; H 2.497 2.592 -0.732; C -1.829 3.207 1.622; C -0.529 2.952 0.848; C 0.688 3.263 1.727; C -0.503 3.766 -0.452; N -0.513 1.547 0.493; H -1.862 2.591 2.533; H -1.898 4.268 1.912; H -2.702 2.954 1.002; H 0.692 2.620 2.620; H 0.662 4.315 2.053; H 1.623 3.096 1.174; H 0.416 3.563 -1.020; H -0.545 4.843 -0.225; H -1.364 3.506 -1.084; Cl -0.269 -1.391 1.797; Cl -1.102 -0.486 -1.946", "notes_on_the_results": {"doubts": ["In the reference determinant of B2GP-PLYP-D3(BJ), Mo(NtBu)2Cl2⁺ at the neutral's structure is a mixture of spins (⟨S²⟩ is 1.05, against 0.75 for a pure doublet), which makes B2GP-PLYP-D3(BJ) less sure."]}, "run_times": ["ωB97X-D3(BJ) relaxations of a neutral species, with its vibrations, and its single points in four functionals and with spin–orbit coupling, and its ions at that structure, its Hartree–Fock orbitals and its dipole in small fields, in PySCF (31 atoms): 7,158 s on 16 vCPUs (AMD EPYC).", "ωB97X-D3(BJ) single points of a neutral and its cation, with the neutral's Hartree–Fock orbitals and G0W0 levels, in PySCF (31 atoms): 979 s on 32 vCPUs (AMD EPYC)."]}